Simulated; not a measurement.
{"material": "amorphous SiO₂/largely crystalline HfO₂ with an oxide layer of B", "family": "dipole layers between amorphous silica and largely crystalline hafnia", "design": {"dopant": "B", "codopant": null, "share": 50}, "added_cations_1e14_per_cm2": {"B": 7.26}, "method": "Learned potentials made this structure. NEP89 quenched the two films, and PET-MAD relaxed them, and then, with every mass set to 25 u, melted the middle of the stack at 5000 K, held it at 3200 K for 4.5 ps, cooled it to 1400 K in 9 ps and then to 100 K, and relaxed it. r²SCAN at 500 eV (PAW, Γ point, dipole correction) then relaxed it for up to 12 steps, towards 0.12 eV/Å. Atoms tagged 0 stayed where the potentials put them, and those tagged 2 moved as one body. A threshold shift is the vacuum step of a blank, which is the same stack with a layer of HfO₂, less this stack's.", "check_against_measurements": "This method missed its check: for six elements, differences between mean shifts were 0.32 V off, where 0.25 was allowed and predicting no change gives 0.44. That supports a large change's direction, and not its size. The other quantities are unchecked. No measured shift was compared for B.", "limits": "There is no silicon channel, gate metal or fixed charge, and the layer was put at the interface by hand. The potentials have no explicit long-range electrostatics. PET-MAD's energies favour large dipoles more than r²SCAN's do, so it probably exaggerates differences between layers. The slab's free faces can set its gap.", "note": "This is one small glass. Its step scatters by about 0.8 V from glass to glass, so only the mean of many is a prediction. A state's shares are as the DFT code divides it among the atoms, and another division would give other shares.", "caution": "Some of these results are doubtful; see the notes after them.", "zero_of_the_shifts": "The blank only adds HfO₂ to HfO₂, which should shift nothing, yet its vacuum step lies 0.26 ± 0.05 V from that of the stack with no layer, for an unknown cause. So the zero of these shifts is unsure by about that much, and those from the blank were mostly more negative than the measured ones. This layer's mean shift is negative from the blank and positive from the stack with no layer, so the calculation doesn't show which way it moves a threshold.", "threshold_shift_of_all_cells_V": {"mean": -0.07, "standard_error": 0.08, "cells": 127, "mean_from_the_stack_with_no_layer": 0.189}, "r2SCAN": {"vacuum_step_hafnia_less_silica_eV": -2.67, "slab_gap_eV": 3.106, "highest_filled_state_shares": {"O": 0.96, "Si": 0.03, "Hf": 0.01, "B": 0.0}, "lowest_empty_state_shares": {"O": 0.38, "Si": 0.0, "Hf": 0.62, "B": 0.0}, "threshold_shift_V": 1.247, "largest_force_left_eV_per_angstrom": 0.096, "dopants": {"B": {"effective_coordination_number": 2.97, "oxygen_bond_angstrom": 1.367, "share_of_its_oxygens_on_Si": 0.4, "share_of_its_oxygens_on_Hf": 0.45}}, "Si_O_Si_bridges": 37, "oxygens_on_one_Si": 22, "O_O_bonds": 0}, "structure_from_the_learned_potentials": {"cell_angstrom": [10.5, 10.5, 29.0], "elements": "O O Si O O O O O O Si Si O Si Si Si O O O Si O O O Si O O O Si Si O O Si O O O Si O Si O O Si O O O O O Si O Si O Si Si O O Si Si Si O O O O O Si O O O O Si Si O O O O Hf Hf O Hf O O Hf O Hf O O Hf Hf O Hf O Hf O O O O O O Hf O O O O O Hf O Hf O O Hf Hf O O Hf O O O O O O O O O Hf O O O O Hf O O Hf Hf Hf O O Hf O Hf Hf O O O O O Hf O O O O B B O O B B O O O O B B O B O B O", "tags": "10000100011111010100010000011110100100011101110110011100100100010010101011121212111122212122221111112211112121212221212212112212111122222222112211111111111111111111", "positions_angstrom": [[5.228, 4.298, 10.343], [2.27, 1.735, 8.57], [4.449, 5.534, 6.372], [8.019, 7.15, 5.379], [8.524, 3.012, 6.604], [10.171, 4.37, 11.249], [5.318, 6.712, 5.631], [0.569, 9.319, 8.819], [6.514, 10.289, 7.87], [2.741, 0.709, 9.775], [1.666, 9.193, 11.436], [5.867, 8.49, 9.913], [9.71, 1.863, 12.806], [9.878, 9.263, 17.427], [6.81, 8.898, 8.687], [8.802, 3.022, 13.558], [5.598, 1.404, 6.006], [8.33, 9.058, 9.302], [6.651, 0.181, 6.271], [6.735, 7.722, 7.577], [9.37, 0.597, 8.023], [4.269, 1.139, 13.397], [8.494, 4.187, 7.716], [1.124, 5.967, 8.495], [9.398, 8.479, 7.07], [2.342, 7.92, 7.348], [1.857, 1.486, 6.982], [9.227, 3.357, 10.409], [3.959, 1.227, 10.688], [1.424, 5.58, 17.973], [6.282, 3.708, 11.518], [7.057, 4.287, 8.417], [1.942, 2.808, 15.285], [2.818, 5.676, 6.278], [5.484, 4.293, 8.761], [0.793, 2.208, 12.948], [4.62, 2.615, 6.504], [8.17, 0.663, 5.835], [8.886, 5.684, 7.3], [5.866, 8.452, 11.546], [2.877, 9.305, 12.493], [2.641, 5.517, 10.647], [1.88, 10.378, 6.75], [0.29, 8.858, 12.244], [9.416, 1.922, 11.181], [1.51, 6.468, 10.044], [4.791, 5.529, 7.967], [3.941, 0.287, 17.16], [5.657, 10.008, 11.974], [1.972, 9.331, 7.983], [1.638, 6.504, 7.028], [7.728, 3.836, 10.808], [1.341, 8.881, 14.854], [1.738, 3.298, 13.649], [9.27, 1.555, 6.7], [6.573, 7.714, 5.957], [2.025, 7.983, 10.385], [0.367, 1.914, 6.423], [4.869, 4.063, 5.772], [6.1, 2.116, 11.759], [4.868, 2.918, 8.106], [9.285, 6.987, 6.418], [3.149, 9.836, 8.975], [5.752, 4.648, 12.694], [9.59, 3.572, 8.744], [6.321, 9.27, 5.485], [4.971, 0.974, 11.931], [9.541, 9.507, 8.326], [1.563, 0.195, 10.774], [3.066, 2.214, 6.184], [0.038, 6.592, 10.745], [0.346, 6.641, 6.026], [4.864, 2.306, 19.605], [8.245, 7.52, 19.586], [8.506, 9.193, 18.377], [3.139, 0.778, 22.084], [8.72, 6.053, 12.128], [8.388, 9.87, 21.605], [4.654, 7.615, 19.442], [6.637, 7.465, 23.618], [7.788, 4.492, 19.278], [2.392, 0.222, 17.572], [0.082, 0.811, 19.692], [10.386, 1.988, 18.091], [10.138, 6.026, 22.095], [3.134, 4.652, 23.568], [8.392, 3.361, 23.191], [2.777, 6.405, 13.563], [4.89, 8.613, 23.189], [4.807, 9.584, 17.934], [1.39, 7.142, 21.802], [4.887, 1.897, 21.798], [4.889, 7.144, 21.8], [3.136, 9.902, 23.552], [10.039, 6.492, 20.022], [6.65, 10.252, 18.419], [6.05, 1.608, 14.866], [8.312, 6.123, 18.011], [9.529, 8.29, 16.182], [6.774, 6.168, 20.039], [10.137, 7.464, 23.618], [3.139, 6.025, 22.095], [3.252, 6.147, 20.001], [1.785, 10.238, 19.394], [4.295, 7.901, 15.637], [6.056, 3.754, 19.023], [6.638, 6.028, 22.092], [3.04, 8.205, 14.115], [10.142, 2.212, 23.611], [8.042, 2.504, 15.757], [8.389, 8.616, 23.19], [3.002, 3.767, 12.863], [8.394, 4.62, 21.612], [1.393, 1.896, 21.793], [1.384, 9.868, 21.604], [8.884, 2.979, 18.74], [6.641, 9.908, 23.561], [0.51, 8.634, 18.465], [4.894, 9.869, 21.606], [10.143, 4.654, 23.569], [1.457, 6.899, 19.411], [3.139, 2.208, 23.618], [6.477, 8.584, 19.632], [6.497, 7.145, 15.985], [4.884, 4.618, 21.612], [4.888, 3.361, 23.193], [6.408, 1.064, 19.894], [6.639, 4.655, 23.563], [3.895, 5.491, 12.204], [8.3, 6.58, 15.85], [10.109, 9.148, 14.029], [3.213, 1.02, 20.015], [8.387, 7.145, 21.8], [10.14, 0.777, 22.085], [6.638, 2.214, 23.614], [1.389, 8.612, 23.189], [6.638, 0.779, 22.086], [3.141, 7.462, 23.621], [10.138, 9.906, 23.56], [8.39, 1.896, 21.798], [0.698, 4.447, 14.388], [2.827, 8.503, 19.522], [1.391, 3.36, 23.191], [1.389, 4.616, 21.61], [4.701, 1.596, 17.791], [4.885, 6.845, 17.693], [8.307, 4.762, 15.157], [0.977, 3.759, 15.522], [7.074, 1.534, 15.772], [7.355, 8.029, 12.086], [9.442, 0.453, 13.561], [4.83, 1.028, 14.62], [8.364, 3.449, 14.776], [10.138, 0.286, 17.006], [8.712, 7.535, 13.957], [4.827, 7.399, 12.159], [4.13, 0.289, 15.558], [8.236, 7.2, 12.664], [5.187, 7.296, 16.417], [7.153, 0.55, 16.711], [1.156, 4.271, 17.853], [0.314, 3.873, 16.741], [9.811, 5.684, 11.4], [1.441, 3.218, 18.64]]}, "structure_after_r2SCAN": {"cell_angstrom": [10.5, 10.5, 29.0], "elements": "O O Si O O O O O O Si Si O Si Si Si O O O Si O O O Si O O O Si Si O O Si O O O Si O Si O O Si O O O O O Si O Si O Si Si O O Si Si Si O O O O O Si O O O O Si Si O O O O Hf Hf O Hf O O Hf O Hf O O Hf Hf O Hf O Hf O O O O O O Hf O O O O O Hf O Hf O O Hf Hf O O Hf O O O O O O O O O Hf O O O O Hf O O Hf Hf Hf O O Hf O Hf Hf O O O O O Hf O O O O B B O O B B O O O O B B O B O B O", "tags": "10000100011111010100010000011110100100011101110110011100100100010010101011121212111122212122221111112211112121212221212212112212111122222222112211111111111111111111", "positions_angstrom": [[5.287, 4.316, 10.357], [2.27, 1.735, 8.57], [4.449, 5.534, 6.372], [8.019, 7.15, 5.379], [8.524, 3.012, 6.604], [10.281, 4.356, 11.204], [5.318, 6.712, 5.631], [0.569, 9.319, 8.819], [6.514, 10.289, 7.87], [2.79, 0.728, 9.747], [1.746, 9.224, 11.341], [5.885, 8.458, 9.926], [9.858, 1.884, 12.766], [10.07, 9.496, 17.306], [6.81, 8.898, 8.687], [8.998, 3.091, 13.504], [5.598, 1.404, 6.006], [8.328, 9.062, 9.305], [6.651, 0.181, 6.271], [6.735, 7.722, 7.577], [9.37, 0.597, 8.023], [4.415, 1.192, 13.318], [8.494, 4.187, 7.716], [1.124, 5.967, 8.495], [9.398, 8.479, 7.07], [2.342, 7.92, 7.348], [1.857, 1.486, 6.982], [9.3, 3.358, 10.392], [4.053, 1.21, 10.623], [1.633, 5.86, 17.835], [6.387, 3.718, 11.491], [7.057, 4.287, 8.417], [2.094, 2.959, 15.186], [2.818, 5.676, 6.278], [5.484, 4.293, 8.761], [0.949, 2.205, 12.878], [4.62, 2.615, 6.504], [8.17, 0.663, 5.835], [8.886, 5.684, 7.3], [5.969, 8.469, 11.552], [2.986, 9.339, 12.358], [2.786, 5.563, 10.584], [1.88, 10.378, 6.75], [0.373, 8.91, 12.149], [9.496, 1.924, 11.16], [1.606, 6.478, 10.014], [4.791, 5.529, 7.967], [4.157, 0.54, 17.081], [5.797, 10.035, 11.947], [1.972, 9.331, 7.983], [1.638, 6.504, 7.028], [7.824, 3.88, 10.8], [1.581, 8.818, 14.709], [1.892, 3.322, 13.519], [9.27, 1.555, 6.7], [6.573, 7.714, 5.957], [2.101, 8.004, 10.304], [0.367, 1.914, 6.423], [4.869, 4.063, 5.772], [6.214, 2.123, 11.66], [4.868, 2.918, 8.106], [9.285, 6.987, 6.418], [3.149, 9.836, 8.975], [5.893, 4.652, 12.686], [9.59, 3.572, 8.744], [6.321, 9.27, 5.485], [5.084, 0.986, 11.845], [9.541, 9.507, 8.326], [1.606, 0.247, 10.743], [3.066, 2.214, 6.184], [0.204, 6.588, 10.833], [0.346, 6.641, 6.026], [5.072, 2.599, 19.477], [8.456, 7.766, 19.44], [8.714, 9.454, 18.278], [3.348, 1.106, 21.953], [8.824, 6.049, 12.1], [8.598, 10.198, 21.474], [4.857, 7.947, 19.301], [6.847, 7.793, 23.488], [8.029, 4.743, 19.193], [2.599, 0.524, 17.472], [0.284, 1.134, 19.544], [10.598, 2.252, 17.898], [10.348, 6.354, 21.964], [3.344, 4.98, 23.438], [8.601, 3.689, 23.061], [2.942, 6.346, 13.526], [5.099, 8.941, 23.058], [4.992, 9.844, 17.906], [1.599, 7.47, 21.672], [5.096, 2.224, 21.667], [5.098, 7.472, 21.67], [3.346, 10.23, 23.421], [10.256, 6.778, 19.901], [6.86, 10.516, 18.342], [6.28, 1.718, 14.693], [8.552, 6.336, 17.907], [9.712, 8.464, 16.112], [6.996, 6.439, 19.916], [10.346, 7.792, 23.487], [3.348, 6.353, 21.964], [3.464, 6.46, 19.875], [1.98, 10.532, 19.273], [4.563, 8.087, 15.467], [6.3, 4.019, 18.927], [6.847, 6.356, 21.961], [3.303, 8.173, 13.915], [10.352, 2.539, 23.481], [8.22, 2.634, 15.698], [8.598, 8.944, 23.059], [3.17, 3.733, 12.72], [8.603, 4.948, 21.481], [1.602, 2.224, 21.662], [1.593, 10.195, 21.474], [9.123, 3.256, 18.586], [6.85, 10.236, 23.43], [0.715, 8.911, 18.352], [5.103, 10.196, 21.475], [10.353, 4.982, 23.438], [1.666, 7.184, 19.264], [3.348, 2.536, 23.488], [6.701, 8.859, 19.544], [6.728, 7.244, 15.884], [5.094, 4.946, 21.482], [5.097, 3.689, 23.062], [6.627, 1.364, 19.781], [6.848, 4.982, 23.432], [4.039, 5.471, 12.135], [8.526, 6.696, 15.754], [10.333, 9.189, 13.966], [3.42, 1.318, 19.895], [8.596, 7.473, 21.67], [10.35, 1.104, 21.954], [6.848, 2.542, 23.484], [1.598, 8.939, 23.059], [6.848, 1.107, 21.956], [3.35, 7.79, 23.49], [10.347, 10.234, 23.429], [8.599, 2.224, 21.668], [0.878, 4.545, 14.157], [3.011, 8.802, 19.415], [1.601, 3.688, 23.06], [1.598, 4.944, 21.479], [4.934, 1.855, 17.683], [5.095, 7.133, 17.585], [8.518, 4.873, 15.076], [1.16, 3.963, 15.347], [7.268, 1.65, 15.639], [7.45, 8.011, 12.065], [9.615, 0.504, 13.575], [5.046, 1.144, 14.509], [8.561, 3.556, 14.702], [10.349, 0.509, 16.87], [8.922, 7.597, 13.876], [4.912, 7.467, 12.25], [4.38, 0.471, 15.506], [8.382, 7.218, 12.616], [5.423, 7.488, 16.282], [7.326, 0.659, 16.572], [1.366, 4.552, 17.674], [0.515, 4.195, 16.558], [9.934, 5.664, 11.405], [1.657, 3.486, 18.441]]}, "notes_on_the_results": {"known_limit": "The melt's height was fixed by an assumed volume for each oxide, mostly near its crystal's, so the added thickness largely repeats that input, and says little about which volumes suit a glass. Also, the blank's own HfO₂ opens about two Si–O–Si bridges a cell, and leaves about four more oxygens on one Si, so a gain in bridges against the blank needn't mean that a layer makes any. "}, "run_times": ["melt and quench of 2 cells with the learned potential PET-MAD, 64 runs (164 atoms): 2,351 to 4,803 s each on 4 vCPUs (AMD EPYC, Intel Xeon).", "r²SCAN relaxation, 128 runs (164 atoms): 96 to 655 s each on 16 vCPUs (AMD EPYC, Intel Xeon).", "HSE06 single point, 4 runs (164 atoms): 414 to 902 s each on 16 vCPUs (AMD EPYC, Intel Xeon)."]}